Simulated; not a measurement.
{"formula": "Sr3WN4", "space_group": "Pmn2_1", "property": "refractive index and optical absorption", "method": {"name": "r²SCAN by independent particles, moved to HSE06's gap, without excitons, local fields, phonons or spin–orbit coupling", "program": "dft", "known_error": "In our tests on 54 crystals with direct gaps over 1.2 eV, it missed the refractive index measured below the gap by 3% on average, while Abbe numbers were about a quarter too high, and absorption near the edge was often only half the measured."}, "notes": ["If p, d or f levels of W form a band edge, spin–orbit coupling mixes them, which can brighten a weak or forbidden transition, though not one that parity forbids, and can shrink the spread between polarisations.", "The onsets share the error of HSE06's gap. In our tests on 150 semiconductors to which it gave 1 to 4 eV, HSE06 missed the measured gap by 0.3 eV on average, and was up to about 1 eV too narrow in ionic ones.", "The remaining notes are on the crystal's structure and ground state.", "The gap in r²SCAN is typically 20 to 30% too narrow, by our tests."], "caution": "The crystal's structure or ground state is in some doubt; see the notes after the results.", "structure": {"cell": {"a": 7.922, "b": 6.885, "c": 5.69}, "sites": [["Sr", "2a", 0, 0.1437, 0], ["Sr", "4b", 0.2433, 0.3255, 0.4989], ["W", "2a", 0, 0.821, 0.4662], ["N", "2a", 0, 0.0878, 0.5459], ["N", "2a", 0, 0.8161, 0.142], ["N", "4b", 0.2023, 0.692, 0.5525]], "relaxed_in": "r²SCAN", "starting_structure": "a calculated one from the Open Quantum Materials Database"}, "values": {"refractive_index_at_long_wavelengths": 2.2, "electronic_permittivity": 4.84, "refractive_index_at_589_nm": 2.3, "refractive_index_at_589_nm_by_polarisation": {"along a": 2.31, "along b": 2.32, "along c": 2.27}, "birefringence_at_long_wavelengths": 0.032, "birefringence_at_589_nm": 0.041, "abbe_number": 16, "onset_of_direct_absorption_at_1_per_μm_eV": 3.49, "onset_above_band_gap_eV": 0.36, "onset_of_direct_absorption_at_10_per_μm_eV": 3.86, "direct_absorption_at_589_nm_per_μm": 0, "efficiency_of_an_ideal_solar_cell_0.5_μm_thick_by_direct_absorption_percent": 1.4}, "ground_state": {"method": "r²SCAN", "program": "dft", "energy_above_hull_meV_per_atom": 49, "magnetic_order": "none"}, "notes_on_the_results": {"notes": ["Every transition is moved up by 0.63 eV, which makes the least direct gap 3.26 eV, as in HSE06. The band gap in HSE06 is 3.13 eV, and without phonons nothing is absorbed between the two.", "The transition across r²SCAN's least direct gap, at Γ, is weak: its Kane energy 2|p|²/m is 0.05 eV, as a mean over polarisations (0.04 along a, 0.10 along b and 0.00 along c). That is summed over the 2 transitions within about 0.03 eV of the lowest. The first transition at that point whose mean Kane energy is 1 eV or more lies 1.60 eV higher.", "Some polarisation reaches 1 per μm at 3.42 eV, and at 3.59 eV all of them do, a spread of 0.17 eV. By axis, it is first reached at 3.42 eV along a, 3.59 eV along b and 3.50 eV along c.", "Up to 10 eV, the mean ε₂, smoothed, has peaks of 7.9 at 5.1 eV and 5.7 at 7.2 eV.", "Sunlight (AM1.5G) offers 1.2 mA/cm² above the band gap of 3.13 eV, of which a film 500 nm thick on a mirror, with no reflection at its front, absorbs 0.6 by direct transitions. With only the radiative loss of a perfect absorber with that gap, a film's efficiency would be 1.4%.", "The remaining notes are on the crystal's structure and ground state.", "The crystal lies 49 meV per atom above another structure of this formula, one built by analogy with a form of Sr₃MoN₄, in space group C2/c."]}, "run_times": {"this_property": ["HSE06 single point with band energies (16 atoms, 36 k-points, bands at 6 k-points): 28 s on 16 vCPUs (AMD EPYC).", "r²SCAN single point with independent-particle optics, 2 runs (16 atoms, 48 k-points): 34 s (1 k-point for the optics, 69 empty bands) and 8.0 min (101 empty bands) on 4 vCPUs (AMD EPYC).", "Together these used 42 vCPU-minutes."]}}